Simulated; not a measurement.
{"film": "amorphous In–Ga oxide (In:Ga = 1:1)", "defect": "one added H", "method": "Plane-wave PAW DFT in VASP 6.6.1, with the potentials In_d, Ga_d_GW, Zn, O and H, at 450 eV, in a periodic amorphous cell of about 72 metal atoms, made self-consistent at the one k-point (¼, ¼, ¼). Each run begins with a rough one in PBEsol, which in a charged cell gives a BRMIX warning, as it starts from neutral atoms. Every run is a single point at a structure that r²SCAN relaxed in our DFT code, in a cell that a learned potential had quenched. A defect's structure is a minimum from a search about one site. It needn't be the lowest there, nor its charge the stable one. The cell has one defect for about 100 O, and a uniform background cancels any charge. Its O are matched to the perfect film's by the least movement, which also names any vacant site, and a distance from the defect is from the nearest of that site and its H. r²SCAN and LAK are meta-GGAs, and HSE06 is a screened hybrid. A quadrupole coupling, as NMR sees it, is C_Q = eQV_zz/h, where V_zz is the largest principal value in size of the electric field gradient at the nucleus, with the atoms at rest and no spin. η is that tensor's asymmetry, from 0 to 1, and near 1 the sign of C_Q means little. Q is 2.85783 for ²H, −25.58 for ¹⁷O, 772 for ¹¹⁵In, 107 for ⁷¹Ga and 122 for ⁶⁷Zn, in mb (Pyykkö, Mol. Phys. 116, 1328, 2018), the last good to 8%. The cores are frozen, so their polarisation is left out. The atoms described are any H, any hydroxyl's O, the nearest metal to any H on metal and, where electrons are trapped, the nearby metal or pair of metals whose spheres gain most s electrons in r²SCAN. Beside an H, those must also match the metals that hold the electrons in our DFT code. If that leaves no O or no metal, the most changed one is added, which is that within 4 Å whose 1s level the defect moves most, up or down. In, Ga and Zn count as bonded to O within 2.65, 2.35 and 2.5 Å, and to H within 2.45, 2.2 and 2.25, and H to O within 1.3.", "film's_making": "The film is modelled by 8 cubic, periodic and stoichiometric cells of 180 atoms, with no surface and no hydrogen of their own. A learned potential cooled each from a melt, at 10 K/ps from 1,900 to 700 K, at no pressure. r²SCAN relaxed the cells to zero pressure, though a cube keeps a shear stress of about 1 GPa, and aged them: it put a vacancy (neutral, and +2) or a proton at each O, or a hydride beside each metal atom, relaxed, undid that and relaxed again, and kept any form that was over 0.04 eV lower with no O–O or metal–metal bond. A wider search can still find lower ones. A sputtered or ALD film isn't made so, and its structure may differ.", "known_errors": "Against PySCF's r²SCAN with all electrons in 11 small molecules, the gradients at In, Ga and Zn were on average 10 to 12% too small with the usual potentials, and 2 to 4% with semicore ones, which free the next s and p shells. With either they were about 4% too small at O, and 3% too large at H. In four cells of amorphous InGaZnO₄, semicore potentials raised In's by 10%, Ga's by 9% and Zn's by 4%. No value here is corrected for that. In five defects' cells with the usual potentials, a cutoff of 600 eV or four k-points moved an element's in r²SCAN by under 1% on average. No larger cell was tried, and no second code has repeated a film.", "lab_check": "Against seven measured couplings of Zn, Ga and O in crystalline oxides and hydroxides, r²SCAN's median miss was 20%, which misses our bar of 15%, LAK's 20% and HSE06's 18%. r²SCAN's were 20 to 26% too small at three Ga, 43% at the one Zn, and up to 17% too large at three O. With semicore potentials, which we tried afterwards, its median miss was 18%. We found none at In or H, or in a film.", "series": "Quadrupole couplings: added H atoms in amorphous In–Ga oxide (In:Ga = 1:1)", "cell": {"name": "cell 8, site 88", "atoms_with_no_defect": "In36 Ga36 O108", "side_Å": 13.16, "film's_density_g/cm³": 6.02}, "charge": "−1", "hydrogen_is": "a hydroxyl", "atoms_within_4_Å_of_the_defect_or_described_below,_by_their_numbers_in_this_cell,_xyz_in_Å": "H 180: 0.00 0.00 0.00; O 95: -0.20 0.05 -0.95; Ga 53: 0.76 1.61 -1.56; O 172: 1.49 0.32 1.89; O 136: -1.51 -0.23 2.17; In 0: -2.23 -0.55 -1.42; O 144: 2.33 1.15 -0.81; O 88: -1.72 -2.18 -0.05; In 22: 0.23 -2.63 -0.98; O 121: -0.28 2.87 -0.70; Ga 58: 0.05 0.26 3.02; Ga 70: -2.27 1.42 1.57; O 148: -3.20 0.19 0.37; In 13: 2.62 1.92 1.13; Ga 69: -2.72 -1.53 1.56; O 160: -0.78 2.09 2.72; O 161: -2.41 1.40 -2.22; O 100: 1.62 -0.23 -3.29; In 11: 3.21 -0.45 -1.81; O 159: 0.72 -1.80 3.22; Ga 42: 2.51 -1.16 2.58; O 179: 0.93 -3.63 0.78; Ga 41: -2.05 3.06 -1.26; O 120: 3.03 -2.40 -0.94", "about_this_form": ["In r²SCAN this form's highest filled level lies over the conduction edge or within 0.3 eV of it, so in a larger cell the band may take its electrons.", "Its H is bonded as at charge +1, and metals nearby trap the two further electrons. Except in Ga-rich films with no In, such forms nearly always lie over their site's form at +1 in HSE06, even with the Fermi level at the conduction edge."], "nuclei": [{"nucleus": "²H of atom 180", "is": "a hydroxyl's H", "neighbours_(and_how_many_O_each_metal_has)": "nearest O at 0.974 and 2.43 Å; its O has Ga at 1.92 Å (4 O), In at 2.17 Å (5 O)", "C_Q_MHz": {"r²SCAN": 0.277, "LAK": 0.277, "HSE06": 0.278}, "η": {"r²SCAN": 0.07, "LAK": 0.07, "HSE06": 0.07}}, {"nucleus": "¹⁷O of atom 95", "is": "a hydroxyl's O", "neighbours_(and_how_many_O_each_metal_has)": "Ga at 1.92 Å (4 O), In at 2.17 Å (5 O); H at 0.974 Å", "from_the_defect_Å": 0.97, "in_the_perfect_film": "Ga at 1.84 Å (4 O), In at 2.07 Å (5 O), In at 2.13 Å (5 O)", "moved_from_there_Å": 0.26, "in_the_perfect_film_in_r²SCAN": {"C_Q_MHz": 5.53, "η": 0.42}, "C_Q_MHz": {"r²SCAN": -6.85, "LAK": -7.18, "HSE06": -6.87}, "η": {"r²SCAN": 0.85, "LAK": 0.77, "HSE06": 0.91}}, {"nucleus": "¹¹⁵In of atom 22", "is": "a metal with a share of the trapped electrons", "neighbours": "O at 2.13 and 2.21 Å; nearest metal Ga at 3.15 Å", "from_the_defect_Å": 2.82, "in_the_perfect_film": "O at 2.12, 2.13, 2.13, 2.15 and 2.16 Å; nearest metal In at 3.12 Å", "moved_from_there_Å": 0.57, "s_electrons_gained_in_r²SCAN": 0.35, "in_the_perfect_film_in_r²SCAN": {"C_Q_MHz": 281, "η": 0.34}, "C_Q_MHz": {"r²SCAN": 362, "LAK": 361, "HSE06": 374}, "η": {"r²SCAN": 0.63, "LAK": 0.69, "HSE06": 0.67}}], "other_atoms_within_4_Å": {"columns": "the atom (and its neighbours), its distance from the defect in Å, C_Q in MHz in the perfect film in r²SCAN, the same here in r²SCAN, LAK and HSE06, and η here in r²SCAN", "rows": ["Ga 53 (4 O) 2.36 17.1 26.1 26.0 26.6 0.43", "O 172 (InGa2) 2.43 5.00 4.14 3.78 4.38 0.27", "O 136 (Ga3) 2.65 4.69 4.83 4.51 5.06 0.48", "In 0 (5 O) 2.70 260 255 251 269 0.81", "O 144 (In2Ga) 2.73 5.48 5.58 5.12 5.84 0.09", "O 88 (In3Ga) 2.77 -2.15 -1.58 -1.44 -1.44 0.47", "O 121 (InGa2) 2.96 4.49 4.27 3.95 4.50 0.36", "Ga 58 (5 O) 3.03 20.1 20.4 20.8 21.0 0.50", "Ga 70 (5 O) 3.10 20.3 21.0 21.0 21.9 0.52", "O 148 (In2Ga2) 3.22 2.83 2.41 2.25 2.56 0.55", "In 13 (5 O) 3.44 172 171 169 178 0.07", "Ga 69 (6 O, was 5 O) 3.49 -21.3 -23.4 -23.6 -23.9 0.34", "O 160 (InGa3) 3.52 3.98 -3.64 -3.47 -3.72 0.94", "O 161 (InGa2) 3.56 4.28 4.52 4.18 4.75 0.28", "O 100 (In2Ga) 3.67 4.15 4.14 3.87 4.31 0.64", "In 11 (5 O) 3.71 267 257 253 267 0.14", "O 159 (In2Ga2) 3.76 3.17 2.48 2.28 2.67 0.79", "Ga 42 (5 O) 3.78 15.6 -11.6 -11.6 -12.0 0.51", "O 179 (In2Ga) 3.82 5.12 4.86 4.43 5.05 0.42", "Ga 41 (4 O) 3.89 19.4 -20.3 -20.5 -21.0 0.82", "O 120 (InGa2, was In2Ga) 3.98 3.75 4.41 4.26 4.72 0.56"]}, "run_times": ["r²SCAN ground state, with core levels and field gradients, in VASP, 2 runs (180 to 181 atoms): 509 to 702 s each on 16 vCPUs (AMD EPYC).", "LAK ground state, with core levels and field gradients, in VASP (181 atoms): 486 s on 16 vCPUs (AMD EPYC).", "HSE06 ground state, with core levels and field gradients, in VASP (181 atoms): 4,005 s on 16 vCPUs (Intel Xeon)."]}